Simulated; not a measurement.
{"step": "Hf(NH2)Cl4* → Hf(HCl)(NH)Cl3*", "face": "HfN(100)", "about": "Part of a network of reactions for the thermal atomic layer deposition of HfN on itself. The slab was cut from the crystal at rev-vdW-DF2's lattice (a = 4.529 Å), and is 6.9 Å thick, with its lowest 50% of atoms held and Hf and N outermost. In rev-vdW-DF2 it had the lowest surface energy of 6 endings with the film's own formula, of 6 low-index faces that aren't polar, each in its smallest cell. In rev-vdW-DF2's tests of this slab with Cl, CO and an adatom, a finer k-mesh than the energies' moved an energy of adsorption by up to 0.02 eV (1.1%), a wider cell (where the site was the same) by 0.01 eV (0.6%), and more held layers by 0.07 eV (3.0%), where the percentages are of those energies' mean size. Its low work function can bring the program's warning of density in the vacuum, but 7.5 Å more vacuum moved the energies of NH₃, NH₂ and Br by at most 0.001 eV (0.1% of their binding). Vibrations are taken on a rigid slab, so by the reduced mass the stretch of a bond to one of its N, other than H's, can be a quarter or more too low.", "method": "Plane-wave PAW DFT in our DFT code. rev-vdW-DF2 made the structures and vibrations, from starts that learned potentials proposed, and r²SCAN+rVV10, optB88-vdW and RPBE are single points on those structures. optB88-vdW is close kin to rev-vdW-DF2, so their agreement shows little, and RPBE has no dispersion, so it binds large fragments too weakly. A star marks what is adsorbed. Each fragment is alone in its cell on a clean face, where a film that grows is crowded and rough. Energies are electronic, with no zero-point energy unless they say so. The slab is Hf40N40, with its lowest 40 atoms held, in a cell of 1.03 nm² by 25 Å, with a dipole correction. Its k-mesh is 2×2 shifted for structures and 3×3 for energies, which are extrapolated from a Gaussian smearing of 0.2 eV. Each energy had a search for lower electronic states. rev-vdW-DF2's also tested for a magnet, and the other methods have spin only where it found one. Wavenumbers are with the slab held still, so by the reduced mass the stretch of a bond to one of its atoms is too low, by up to about half where that atom is much the lighter. Reactants and products are each at their lowest found, and apart, from runs that aren't among those timed here. Atoms count as bonded within 1.22 times the sum of their covalent radii plus 0.1 Å, and hollows of different stacking aren't told apart.", "search": "The learned potential PET-MAD began 18 scans and 40 guesses with the bonds half made, and refined the lowest, which it also tried at 24 other places. Another learned potential climbed from 32 copies of the lowest tops. DFT tried 2 of the lowest paths, and a lower one may exist. Moves between sites and conformers are taken to be faster than the step. One calculator jumped between all these structures, which is the likely cause of any warning on its trajectory's energy.", "known_errors": ["Against 15 barriers of small molecules on Ru, Rh, Ir and NiAl, derived from measurements (three are those of functionals that match molecular beams, one of them RPBE), the mean absolute error was 0.41 eV (46% of the mean size) in rev-vdW-DF2, 0.50 (55%) in r²SCAN+rVV10, 0.35 (39%) in optB88-vdW and 0.16 (18%) in RPBE. On average rev-vdW-DF2 put the 7 from the gas 0.56 eV (77%) too low, the 5 splittings on the surface 0.29 eV (31%) too low and the 3 recombinations 0.28 eV (22%) too high. In rev-vdW-DF2, 29 differences between them of over 0.2 eV (0.87 on average) were 58% off, and 86% had the right sign. So rev-vdW-DF2 missed our pass mark (0.2 eV and 25%, with differences under 50% off and 85% right in sign). RPBE met it. Trends between faces are barely tested. No measured case had a halogen, a precursor or a large ligand, or was on Mo or a silicide.", "In all 26 whole reactions that were checked against tabulated enthalpies (of metal halides, carbonyls and RuO₄), all four methods put the way from the gaseous precursor to the film too far uphill, by a mean 1.6 to 1.9 eV a molecule (47% to 57% of the mean size). Their spread doesn't show this error, and how it's shared among the steps is unknown.", "A random 162 steps were searched again on PET-MAD alone, about three times as hard and from another seed. In rev-vdW-DF2 its top was over 0.1 eV lower (about 14% of a typical barrier) in 24, and that much higher in 11. Only 10 of the lower ones were converged saddles that lead to the products, and those were at most 0.5 eV lower.", "As a test of the program alone, VASP made r²SCAN+rVV10 single points on the same structures for 1099 steps of smaller fragments without spin. Its barriers differed from our DFT code's by a mean 0.004 eV (0.6% of their mean size), and by at most 0.03."], "outcome": "In DFT a rough band between a minimum of the reactants and one of the products showed no saddle above both, so the top is the highest minimum on it.", "top_above_the_reactants_eV": {"rev-vdW-DF2": 1.83, "r²SCAN+rVV10": 1.96, "optB88-vdW": 1.85, "RPBE": 1.82, "range": "0.14 eV, 8% of their mean size (0.13 eV without RPBE)"}, "reaction_energy_eV": {"rev-vdW-DF2": 1.79, "r²SCAN+rVV10": 1.93, "optB88-vdW": 1.81, "RPBE": 1.78, "range": "0.15 eV, 8% of their mean size (0.14 eV without RPBE)", "signs": "agree"}, "rates": {"about": "By transition-state theory, at kT/h over the highest in free energy of the top and the two sides, with no tunnelling, diffusion or count of equivalent paths. Where two fragments meet, a constant is per site, and is to be multiplied by both coverages. The adsorbate's atoms vibrate harmonically on a rigid slab, with imaginary modes and those under 50 cm⁻¹ raised to that, which understates the entropy of what is loosely bound.", "°C": [200, 300, 400], "forward": {"rev-vdW-DF2_zero_point_change_to_the_top_eV": -0.16, "rev-vdW-DF2_prefactor_over_the_top_at_300_°C_per_s": "4.1e+14", "log10_rate_constant_per_s": {"rev-vdW-DF2": [-3.6, -0.4, 1.9], "r²SCAN+rVV10": [-5.0, -1.5, 0.9], "optB88-vdW": [-3.8, -0.5, 1.8], "RPBE": [-3.5, -0.3, 2.0], "range": [1.5, 1.2, 1.1], "range_without_RPBE": [1.4, 1.1, 1.0]}}, "backward": "In every method its free energy only falls, so it's at the theory's ceiling of kT/h, about 1e13 per s."}, "in_rev-vdW-DF2": {"apart": {"Hf(NH2)Cl4*": "Hf to 4 Hf and 1 N; Cl to 1 Hf (×3); N to 1 Hf", "Hf(HCl)(NH)Cl3*": "Hf to 4 Hf and 1 N; Cl to 1 Hf (×3); N to 1 Hf"}, "along_the_path": {"before": {"eV_against_the_top_on_the_structures_mesh": -1.83, "parting_N6–H7_Å": 1.03, "forming_Cl2–H7_Å": 3.31, "bonded": "Hf to 4 Hf and 1 N; Cl to 1 Hf (×3); N to 1 Hf"}, "top": {"eV_against_the_top_on_the_structures_mesh": 0.0, "parting_N6–H7_Å": 2.74, "forming_Cl2–H7_Å": 1.3, "bonded": "Hf to 4 Hf and 1 N; Cl to 1 Hf (×3); N to 1 Hf"}, "after": {"eV_against_the_top_on_the_structures_mesh": 0.0, "parting_N6–H7_Å": 2.74, "forming_Cl2–H7_Å": 1.3, "bonded": "Hf to 4 Hf and 1 N; Cl to 1 Hf (×3); N to 1 Hf"}}, "at_the_top": {"bonds_to_the_slab_Å": {"Hf1–N(s)": [2.14], "Hf1–Hf(s)": [3.07, 3.25, 3.25, 3.33], "Cl3–Hf(s)": [2.6], "Cl4–Hf(s)": [2.6], "Cl5–Hf(s)": [2.62], "N6–Hf(s)": [2.14]}, "own_bonds_Å": {"Hf1–Cl2": 2.86, "Hf1–Cl3": 2.54, "Hf1–Cl4": 2.54, "Hf1–Cl5": 2.62, "Hf1–N6": 1.99, "Cl2–H7": 1.3, "N6–H8": 1.02}, "bader_charge_e": -1.16, "bader_charges_e": {"Hf1": 2.07, "Cl2": -0.28, "Cl3": -0.71, "Cl4": -0.71, "Cl5": -0.73, "N6": -1.44, "H7": 0.3, "H8": 0.33}, "work_function_eV": {"clean": 2.87, "with_it": 3.17}, "d_band_centre_of_the_bonded_atoms_when_clean_eV": 1.44, "largest_move_of_a_slab_atom_Å": 0.23, "wavenumbers_cm-1": "44i 22 56 75 76 83 114 122 124 163 176 187 201 203 210 244 259 267 416 444 609 647 2759 3410", "structure_Å": "Hf1 0.00 0.00 2.23; Cl2 -0.19 0.06 5.09; Cl3 1.27 2.17 2.56; Cl4 -0.97 -2.33 2.55; Cl5 2.32 -1.15 2.59; N6 -1.78 0.89 2.22; H7 -1.42 0.41 4.89; H8 -2.51 1.31 2.80; Hf(s) 2.19 -1.09 -0.02; Hf(s) -0.92 -2.14 -0.04; Hf(s) 1.16 2.02 -0.04; Hf(s) -1.96 0.98 0.09; N(s) 0.11 -0.05 0.10"}}, "notes": ["Another path has a saddle in rev-vdW-DF2, at +0.84 eV from this top."], "run_times": ["a search for a fragment's poses with the learned potential PET-MAD (88 atoms): 406 s on 16 vCPUs (AMD EPYC).", "a search for a step's saddles with the learned potential PET-MAD (88 atoms): 1,626 s on 16 vCPUs (AMD EPYC).", "rev-vdW-DF2 search for a saddle and its ends in our DFT code, with the learned potential PET-MAD choosing the steps (88 atoms): 2,549 s on 16 vCPUs (Intel Xeon).", "rev-vdW-DF2 relaxation of a slab in our DFT code (80 atoms): 41 s on 16 vCPUs (AMD EPYC).", "rev-vdW-DF2 single point on a slab in our DFT code, with a search for lower electronic states, 3 runs (80 to 88 atoms): 50 to 641 s each on 16 vCPUs (AMD EPYC, Intel Xeon).", "r²SCAN+rVV10 single point on a slab in our DFT code, with a search for lower electronic states, 2 runs (80 to 88 atoms): 185 to 221 s each on 16 vCPUs (AMD EPYC).", "optB88-vdW single point on a slab in our DFT code, with a search for lower electronic states, 2 runs (80 to 88 atoms): 68 to 82 s each on 16 vCPUs (AMD EPYC).", "RPBE single point on a slab in our DFT code, with a search for lower electronic states, 2 runs (80 to 88 atoms): 60 to 103 s each on 16 vCPUs (AMD EPYC).", "searches for saddles and their ends with a learned potential, and not DFT (88 atoms): 36 s on one shared H100.", "rev-vdW-DF2 force constants of an adsorbate by finite differences in our DFT code, 2 runs (88 atoms): 576 to 1,576 s each on 16 vCPUs (Intel Xeon)."]}